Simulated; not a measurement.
{"formula": "Sr2ScGaSe5", "space_group": "Cmc2_1", "property": "Bader charges", "method": {"name": "r²SCAN+rVV10, with Bader's analysis of the density", "program": "our DFT code", "known_error": "In our tests on over 100 crystals, our DFT code's and VASP's mean charges of an element differed by 0.01 e in the median, and by about 0.3 e at most, in perchlorates, where our DFT code's match a calculation with all the electrons."}, "notes": ["Sites are numbered by element in the order of the structure's list, and are given only where an element's atoms differ by 0.05 e or more.", "A Bader charge is not an oxidation state: in a salt it's usually smaller, and in an alloy it also counts how the atoms share the space.", "Our own script averages the atoms' charges, and gives any maximum of the density on a bond between two like atoms of a non-metal or metalloid to those atoms.", "The remaining notes are on the crystal's structure and ground state.", "The gap in r²SCAN+rVV10 is typically 20 to 30% too narrow, by our tests."], "values": {"mean_charges_e": {"Sr": 1.52, "Sc": 1.81, "Ga": 1.05, "Se": -1.18}, "charges_of_unlike_sites_e": {"Se1": -0.91, "Se2": -1.31, "Se3": -1.2, "Se4": -1.36, "Se5": -1.12}, "mean_basin_volumes_Å3": {"Sr": 19.1, "Sc": 10.9, "Ga": 14.0, "Se": 33.4}}, "structure": {"cell": {"a": 4.007, "b": 18.112, "c": 12.685}, "sites": [["Sr", "4a", 0, 0.119, 0], ["Sr", "4a", 0, 0.1292, 0.3636], ["Sc", "4a", 0, 0.2091, 0.6585], ["Ga", "4a", 0, 0.4404, 0.2501], ["Se", "4a", 0, 0.0491, 0.6397], ["Se", "4a", 0, 0.2924, 0.0183], ["Se", "4a", 0, 0.3112, 0.3098], ["Se", "4a", 0, 0.3522, 0.679], ["Se", "4a", 0, 0.4982, 0.9126]], "relaxed_in": "r²SCAN+rVV10", "starting_structure": "a calculated one from the Alexandria database"}, "ground_state": {"method": "r²SCAN+rVV10", "program": "our DFT code", "energy_above_hull_meV_per_atom": 8, "magnetic_order": "none"}, "run_times": {"this_property": ["Our DFT code, r²SCAN+rVV10 single point with Bader charges (18 atoms, 80 k-points): 30 s on 16 vCPUs (AMD EPYC)."]}}